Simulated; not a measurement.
{"formula": "Eu4B4O11F2", "space_group": "C2/c", "property": "band gap and magnetic moments under pressure", "method": {"name": "r²SCAN, from cells of slightly less and more volume with the shape and atoms relaxed, at 0 K", "program": "dft", "known_error": "In our tests of r²SCAN on nine mostly stiff crystals without moments, the gap's dE/d ln V was on average 1.0 eV from the measured one and its dE/dP 7 meV per GPa, though a soft crystal's error per GPa can be many times that, and those tests say nothing of a magnet's slopes."}, "notes": ["The remaining notes are on the crystal's structure and ground state.", "r²SCAN puts Eu's filled 4f levels too high, which narrows the gap of a compound of divalent Eu or closes it, and its volume can be 5% too small. It also binds trivalent Eu too weakly, by about 0.6 eV for each Eu atom beyond its usual error, in our test against measurement.", "Beside the open 4f shell of trivalent Ce, Eu or Yb, the gap in r²SCAN usually opens at the 4f levels, and was 4 to 8 times too narrow in our tests on five oxides.", "r²SCAN can choose the wrong magnetic order, or give one to a crystal that really has none."], "caution": "The crystal's structure or ground state is in some doubt; see the notes after the results.", "values": {"gap_slope_with_pressure_meV_per_GPa": 9.9, "gap_slope_with_log_volume_eV": -1.38, "least_direct_gap_slope_with_log_volume_eV": -1.37, "log_moment_slope_with_log_volume": 0.18, "hydrostatic_bulk_modulus_GPa": 139}, "structure": {"cell": {"a": 13.719, "b": 4.688, "c": 13.702, "beta": 90.84}, "sites": [["Eu", "8f", 0.0611, 0.0134, 0.3707], ["Eu", "8f", 0.22, 0.0125, 0.1285], ["B", "8f", 0.0929, 0.4656, 0.2139], ["B", "8f", 0.0947, 0.4558, 0.5254], ["O", "4e", 0, 0.3412, 0.25], ["O", "8f", 0.0771, 0.1707, 0.537], ["O", "8f", 0.0895, 0.3655, 0.1062], ["O", "8f", 0.1015, 0.2358, 0.7268], ["O", "8f", 0.1136, 0.4435, 0.9346], ["O", "8f", 0.1721, 0.2996, 0.2575], ["F", "8f", 0.2301, 0.0224, 0.4282]], "relaxed_in": "r²SCAN", "starting_structure": "a calculated one from the Materials Project"}, "ground_state": {"method": "r²SCAN", "program": "dft", "energy_above_hull_meV_per_atom": 22, "band_gap_eV": 0.31, "magnetic_order": "ferromagnetic"}, "notes_on_the_results": {"notes": ["With 1% less and more volume (steps of 0.01 in ln V), and the shape and atoms relaxed, in the same magnetic order, the pressure changes by +1.43 and −1.35 GPa, which is a bulk modulus of 139 GPa. Each 1% of volume changes a by 0.39%, b by 0.32% and c by 0.29%, and the angles too.", "The r²SCAN gap changes by +14 meV when squeezed and by −14 meV when stretched, so dE/d ln V is −1.38 eV and dE/dP is 9.9 meV per GPa.", "The gap stays direct, so the least direct gap has nearly the same slope.", "The integral of the spin density's size, which is 1.21 μB per atom, changes by −0.18% when squeezed and by +0.18% when stretched, so d ln m/d ln V is 0.18. The net moment doesn't change.", "The remaining notes are on the crystal's structure and ground state.", "Its Eu has a moment of about 6 μB, which marks it as trivalent, or nearly so. The real trivalent ion has no moment in its ground state, since its orbital moment, which is left out here, cancels its spin. r²SCAN also puts its one empty majority-spin 4f level at or just above the Fermi level, which closes any real gap or makes it far too narrow."]}, "run_times": {"this_property": ["r²SCAN relaxation in a fixed cell, 7 runs (42 atoms, 80 k-points, spin-polarised): from 55 s (2 steps) to 2.6 min (6 steps) on 16 vCPUs, summing to 13 min.", "r²SCAN single point with band energies, 3 runs (42 atoms, 80 k-points, bands at 32 k-points, spin-polarised): 43 to 56 s each on 16 vCPUs (AMD EPYC), summing to 2.4 min.", "Together these used 4.1 vCPU-hours."]}}